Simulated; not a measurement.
{"formula": "MnSeO4", "space_group": "Pmn2_1", "property": "electric field gradients and quadrupole couplings", "method": {"name": "r²SCAN+U (U = 1.7 eV on Mn)", "program": "dft", "known_error": "In our tests on 74 crystals, none a known magnet or with a U, 83 quadrupole couplings lay typically 10% from the measured ones, but small ones can be far off, and in four salts with nearly degenerate d orbitals Fe's Mössbauer splittings were mostly 1.6 to 3 times too large."}, "notes": ["The gradients are for atoms at rest. Vzz is the tensor's principal value of largest size. A coupling is the size of eQVzz/h, for the isotope's tabulated quadrupole moment Q (Stone, IAEA, INDC(NDS)-0833, 2021). A site's number counts its element's sites in the structure's order.", "The gradients are those of the magnetic state, whose order, uneven filling of the orbitals or slight distortion can give a site a gradient or an asymmetry that the structure's symmetry forbids. Where it makes a site's atoms differ, the largest is given. An NQR line leaves out the hyperfine field of that order, which would split it.", "The remaining notes are on the crystal's structure and ground state.", "In our tests on oxides of divalent Mn or Ni, the gap in r²SCAN with a U was mostly too narrow, by up to 1.8 eV.", "r²SCAN+U can choose the wrong magnetic order, or give one to a crystal that really has none."], "values": {"sites": {"Mn": {"Vzz_1e21_V_per_m2": 3.03, "asymmetry": 0.7, "Vzz_axis": "at 61° to its shortest bond (to O)", "isotope": "55Mn", "quadrupole_coupling_size_MHz": 24.2, "highest_NQR_line_MHz": 6.73}, "Se": {"Vzz_1e21_V_per_m2": -4.22, "asymmetry": 0.04}, "O1": {"Vzz_1e21_V_per_m2": 18.4, "asymmetry": 0.1, "isotope": "17O", "quadrupole_coupling_size_MHz": 11.4, "highest_NQR_line_MHz": 3.41}, "O2": {"Vzz_1e21_V_per_m2": 17.9, "asymmetry": 0.16, "isotope": "17O", "quadrupole_coupling_size_MHz": 11.1, "highest_NQR_line_MHz": 3.31}, "O3": {"Vzz_1e21_V_per_m2": 16.5, "asymmetry": 0.36, "isotope": "17O", "quadrupole_coupling_size_MHz": 10.2, "highest_NQR_line_MHz": 3.0}}}, "structure": {"cell": {"a": 6.27, "b": 4.963, "c": 4.887}, "sites": [["Mn", "2a", 0, 0.0766, 0], ["Se", "2a", 0, 0.6547, 0.4438], ["O", "2a", 0, 0.3407, 0.3493], ["O", "2a", 0, 0.6895, 0.7762], ["O", "4b", 0.2053, 0.8194, 0.3053]], "relaxed_in": "r²SCAN+U (U = 1.7 eV on Mn)", "starting_structure": "a calculated one from the Alexandria database"}, "ground_state": {"method": "r²SCAN+U", "program": "dft", "energy_above_hull_meV_per_atom": 82, "magnetic_order": "antiferromagnetic"}, "notes_on_the_results": {"notes": ["By Löwdin's projections, Mn's d orbitals hold 5.18 electrons, and dxy + dx²−y² − (dxz + dyz)/2 − dz² is +0.01, with z along the axis of Vzz. These counts move charge from anions to cations, so they compare only between sites with like neighbours, and to about 0.03 electron. A positive imbalance makes Vzz more positive, but uneven p orbitals, which aren't counted, often outweigh it.", "The remaining notes are on the crystal's structure and ground state.", "Another structure of this formula, a measured one (COD 1537317) in space group Pnma, lies 22 meV per atom below the crystal."]}, "run_times": {"this_property": ["r²SCAN+U single point with electric field gradients (24 atoms, 120 k-points, spin-polarised): 34 s on 16 vCPUs (AMD EPYC).", "r²SCAN+U single point (24 atoms, 120 k-points, spin-polarised): 37 s on 16 vCPUs (AMD EPYC).", "Together these used 19 vCPU-minutes."]}}